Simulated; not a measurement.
{"material": "P6/mmm CoSn(10-10) on R-3c LaCuO₃(01-12)", "family": "joints between two conductors", "design": {"substrate": "LaCuO3", "film": "CoSn", "fit": 1}, "method": "One abrupt interface between two stoichiometric slabs in vacuum, at 0 K, with the film strained to the substrate. Indices are on the axes of each space group's standard setting. Each crystal was relaxed beforehand in r²SCAN+rVV10 in VASP. The learned potential PET-MAD ranked its faces and endings, and with D3 chose the arrangement, and but for magnetic metals and some other magnets set the film's thinning and inner displacements and each slab's far face, which DFT holds as they are. r²SCAN+rVV10 in our DFT code (PAW, 480 eV, dipole correction) relaxed up to 6 Å on each side of the interface, and the same atoms of each slab alone, for up to three pairs of endings. The values are those of the pair with the highest work of separation less the cost of its two cuts, which is the potential's less what the bare slabs gain in DFT.", "check_against_measurements": {"summary": "The works were compared with published values for 30 pairs. The 6 pairs of solid elements, whose values rest on estimated surface energies, were 0.27 J/m² off (root mean square), but the 24 of a metal on a carbide, nitride or boride, mostly measured as liquid drops and then raised by 28% (the median by which the solid metals' calculated surface energies exceed their liquids' measured surface tensions), were 1.3 J/m² too high on average, and their differences hardly beat predicting none (1.15 against 1.26 J/m²). The work functions of 41 faces, nearly all of elements, were 0.31 eV off, and 0.11 eV too low on average. Works between other compounds, and the distance, are unchecked. About a fifth of the library was added after this comparison: most of its magnets, ordered alloys and semimetals, every crystal of over 24 atoms, and those with Pr, Nd or a noble gas.", "properties": {"work of separation": {"bar": "missed, with an error in a change of 1.18 J/m², against a bar of 0.45 and 1.44 for predicting no change", "least_change_taken_as_resolved": "1.45 J/m²"}, "contact potential": {"bar": "missed, with an error in a change of 0.41 eV, against a bar of 0.30 and 0.82 for predicting no change", "least_change_taken_as_resolved": "0.45 eV"}}}, "warnings": ["CoSn is taken to have no magnetic order, and so has no spin here, whether or not r²SCAN would give it a moment.", "Nothing tests how far the two crystals would react in time, or whether this interface could be grown. Other faces, endings or oxygen contents can give very different values."], "caution": "Some of these results are doubtful; see the notes after them.", "substrate": {"formula": "LaCuO3", "space_group": "R-3c", "lattice_lengths_A": [5.47, 5.47, 13.144], "face": "(01-12)", "cells_in_the_ending": 1, "outer_planes_before_relaxing": "Cu₂O₂, O₂ at 0.4 Å, La₂O₂ at 2.1 Å", "on_the_relaxed_bare_face": "each element's outermost atom lies at a depth of 0.0 Å for Cu, 0.2 Å for O and 1.8 Å for La", "bare_work_function_eV": 6.41}, "film": {"formula": "CoSn", "space_group": "P6/mmm", "lattice_lengths_A": [5.231, 5.231, 4.174], "face": "(10-10)", "cells_in_the_ending": 1, "outer_planes_before_relaxing": "CoSn, Sn at 1.5 Å, Co₂ at 2.3 Å", "on_the_relaxed_bare_face": "each element's outermost atom lies at a depth of 0.0 Å for Co and 0.0 Å for Sn", "note": "The lattice lengths are the unstrained crystal's, and the bare levels the strained film's.", "bare_work_function_eV": 4.33}, "fit": "4 cells of CoSn(10-10) on 3 of LaCuO₃(01-12), with [1-210] along [01-1-1], in 88.6 Å² and 162 atoms; the film is strained by +3.2% and −1.7% in the plane and −0.4% along its normal", "values": {"work_of_separation_J_per_m2": 3.78, "shortest_distance_across_A": 1.82, "contact_potential_eV": -2.08}, "standard_errors": {}, "definitions": {"work_of_separation_J_per_m2": "The energy to part the interface into two relaxed slabs, with the film still strained.", "shortest_distance_across_A": "The shortest distance between an atom of the substrate and one of the film.", "contact_potential_eV": "The film's work function less the substrate's, on the bare faces that join."}, "search": ["the learned potential PET-MAD, with D3's dispersion, relaxed 32 placings of 4 pairs of endings, and has a work of separation of 3.96 J/m² for this one", "LaCuO₃ ends, before relaxing and in one cell of its face, in Cu₂O₂, O₂ at 0.4 Å, La₂O₂ at 2.1 Å", "CoSn ends, before relaxing and in one cell of its face, in CoSn, Sn at 1.5 Å, Co₂ at 2.3 Å"], "other_endings": ["in the same DFT with CoSn ending in Sn, Co₂ at 0.8 Å, Sn at 1.5 Å, which ranks 1.12 J/m² behind: contact potential −2.13 eV and work of separation 2.66 J/m², with a bare work function of 4.28 eV for CoSn and Co–O nearest across (its joined cell's furthest atom, of O, moved 1.05 Å; less sure, for the start of a reaction or of mixing)"], "bonding": "shortest distance across 1.82 Å (Co–O, the film's atom first); contacts within 1.17 times their covalent radii and 0.7 Å of both atoms' shortest: Co–O 9.0 per nm² at 1.82–2.17 Å, Sn–O 11.3 per nm² at 2.05–2.26 Å, Co–Cu 5.6 per nm² at 2.29–2.53 Å, Sn–Cu 6.8 per nm² at 2.59–2.74 Å", "structure": {"cell_A": [[5.401, 0.0, 0.0], [0.0, 16.409, 0.0], [0.0, 0.0, 38.4]], "symbols": "La La O O O O Cu Cu O O La La O O O O Cu Cu O O La La O O O O Cu Cu O O La La O O O O Cu Cu O O La La O O O O Cu Cu O O La La O O O O Cu Cu O O La La O O O O Cu Cu O O La La O O O O Cu Cu O O La La O O O O Cu Cu O O Sn Co Co Sn Co Sn Sn Co Co Sn Co Sn Sn Co Co Sn Co Sn Sn Co Co Sn Co Sn Sn Co Co Sn Co Sn Sn Co Co Sn Co Sn Sn Co Co Sn Co Sn Sn Co Co Sn Co Sn Sn Co Co Sn Co Sn Sn Co Co Sn Co Sn Sn Co Co Sn Co Sn Sn Co Co Sn Co Sn", "substrate_atoms": 90, "positions_from_the_learned_potential_A": [[5.2, 2.62, 7.81], [2.49, 0.12, 7.81], [5.37, 0.29, 7.37], [2.65, 2.45, 7.38], [1.13, 3.99, 9.28], [3.83, 4.22, 9.27], [5.28, 16.39, 9.48], [2.58, 2.76, 9.48], [4.04, 1.47, 9.62], [1.34, 1.27, 9.63], [2.58, 16.4, 11.53], [5.28, 2.74, 11.53], [2.62, 2.99, 11.42], [5.31, 5.21, 11.43], [3.83, 1.21, 13.23], [1.14, 1.53, 13.19], [2.63, 2.74, 13.35], [5.35, 0.0, 13.38], [1.47, 4.28, 13.55], [4.14, 3.92, 13.47], [5.34, 2.7, 15.2], [2.68, 16.37, 15.25], [0.09, 0.31, 15.35], [2.73, 2.52, 15.29], [1.03, 3.56, 17.33], [3.96, 4.68, 18.23], [5.36, 0.12, 17.39], [2.54, 2.54, 17.13], [4.19, 1.76, 17.46], [1.41, 1.02, 18.23], [5.2, 8.09, 7.81], [2.49, 5.59, 7.81], [5.37, 5.76, 7.37], [2.65, 7.92, 7.38], [1.13, 9.46, 9.28], [3.83, 9.69, 9.27], [5.28, 5.45, 9.48], [2.58, 8.23, 9.48], [4.04, 6.94, 9.62], [1.34, 6.74, 9.63], [2.58, 5.46, 11.53], [5.28, 8.21, 11.53], [2.62, 8.46, 11.42], [5.31, 10.68, 11.43], [3.83, 6.69, 13.32], [1.12, 6.97, 13.27], [2.61, 8.24, 13.38], [5.33, 5.42, 13.37], [1.41, 9.76, 13.51], [4.16, 9.4, 13.57], [5.36, 8.02, 15.23], [2.71, 5.55, 15.26], [5.23, 5.49, 15.37], [2.5, 8.1, 15.32], [1.15, 9.26, 18.07], [3.82, 9.95, 17.33], [0.15, 5.36, 17.35], [2.67, 8.31, 17.38], [4.21, 7.18, 17.26], [1.58, 6.58, 17.26], [5.2, 13.56, 7.81], [2.49, 11.06, 7.81], [5.37, 11.23, 7.37], [2.65, 13.39, 7.38], [1.13, 14.93, 9.28], [3.83, 15.16, 9.27], [5.28, 10.92, 9.48], [2.58, 13.7, 9.48], [4.04, 12.41, 9.62], [1.34, 12.21, 9.63], [2.58, 10.93, 11.53], [5.28, 13.68, 11.53], [2.62, 13.93, 11.42], [5.31, 16.15, 11.43], [3.83, 12.16, 13.18], [1.12, 12.46, 13.23], [2.62, 13.67, 13.38], [5.32, 10.94, 13.37], [1.42, 15.17, 13.57], [4.11, 14.93, 13.6], [5.31, 13.72, 15.3], [2.72, 10.95, 15.2], [5.21, 11.29, 15.33], [2.72, 13.38, 15.37], [1.12, 14.85, 17.18], [3.87, 15.33, 17.13], [0.16, 10.61, 17.01], [2.46, 13.54, 17.32], [4.07, 12.86, 18.2], [1.6, 11.72, 17.37], [4.01, 0.64, 31.03], [5.27, 15.0, 30.12], [2.75, 15.0, 30.12], [1.31, 0.64, 29.68], [1.31, 15.0, 28.05], [4.01, 15.0, 27.96], [1.32, 0.65, 26.54], [2.66, 15.0, 25.77], [5.36, 15.0, 25.77], [4.02, 0.64, 25.03], [4.01, 15.01, 23.52], [1.33, 15.01, 23.51], [4.05, 0.64, 21.99], [0.02, 15.02, 21.29], [2.67, 15.0, 21.23], [1.38, 0.63, 20.41], [1.26, 14.96, 18.97], [4.06, 14.75, 19.13], [4.01, 4.75, 31.03], [5.27, 2.7, 30.12], [2.75, 2.69, 30.12], [1.31, 4.75, 29.68], [1.31, 2.7, 28.05], [4.01, 2.69, 27.96], [1.32, 4.75, 26.54], [2.66, 2.7, 25.77], [5.36, 2.7, 25.77], [4.02, 4.75, 25.03], [4.02, 2.68, 23.53], [1.34, 2.66, 23.54], [4.02, 4.74, 22.05], [0.05, 2.68, 21.32], [2.66, 2.68, 21.27], [1.33, 4.78, 20.5], [1.28, 2.79, 19.05], [4.11, 2.87, 19.2], [4.01, 8.85, 31.03], [5.27, 6.8, 30.12], [2.75, 6.8, 30.12], [1.31, 8.85, 29.68], [1.31, 6.8, 28.05], [4.01, 6.79, 27.96], [1.32, 8.85, 26.54], [2.66, 6.8, 25.77], [5.36, 6.8, 25.77], [4.02, 8.85, 25.03], [4.01, 6.81, 23.53], [1.29, 6.82, 23.54], [3.98, 8.86, 22.0], [5.36, 6.8, 21.27], [2.6, 6.82, 21.33], [1.25, 8.82, 20.41], [1.37, 6.74, 19.03], [3.96, 6.55, 19.19], [4.01, 12.95, 31.03], [5.27, 10.9, 30.12], [2.75, 10.9, 30.12], [1.31, 12.95, 29.68], [1.31, 10.9, 28.05], [4.01, 10.89, 27.96], [1.32, 12.95, 26.54], [2.66, 10.9, 25.77], [5.36, 10.9, 25.77], [4.02, 12.95, 25.03], [4.0, 10.9, 23.52], [1.29, 10.88, 23.52], [4.01, 12.95, 22.02], [5.36, 10.88, 21.23], [2.58, 10.89, 21.29], [1.3, 12.98, 20.44], [1.34, 10.93, 19.04], [3.91, 11.04, 19.12]], "relaxed_positions_A": [[5.2, 2.62, 7.81], [2.49, 0.12, 7.81], [5.37, 0.29, 7.37], [2.65, 2.45, 7.38], [1.13, 3.99, 9.28], [3.83, 4.22, 9.27], [5.28, 16.39, 9.48], [2.58, 2.76, 9.48], [4.04, 1.47, 9.62], [1.34, 1.27, 9.63], [2.58, 16.4, 11.53], [5.28, 2.74, 11.53], [2.62, 2.99, 11.42], [5.31, 5.21, 11.43], [3.85, 1.22, 13.24], [1.15, 1.52, 13.18], [2.64, 2.74, 13.36], [5.35, 0.0, 13.4], [1.49, 4.28, 13.56], [4.14, 3.92, 13.5], [5.38, 2.69, 15.21], [2.66, 16.37, 15.29], [0.14, 0.34, 15.39], [2.67, 2.48, 15.33], [0.98, 3.4, 17.42], [3.99, 4.66, 18.25], [5.33, 0.08, 17.41], [2.57, 2.59, 17.18], [4.19, 1.74, 17.5], [1.42, 0.75, 18.38], [5.2, 8.09, 7.81], [2.49, 5.59, 7.81], [5.37, 5.76, 7.37], [2.65, 7.92, 7.38], [1.13, 9.46, 9.28], [3.83, 9.69, 9.27], [5.28, 5.45, 9.48], [2.58, 8.23, 9.48], [4.04, 6.94, 9.62], [1.34, 6.74, 9.63], [2.58, 5.46, 11.53], [5.28, 8.21, 11.53], [2.62, 8.46, 11.42], [5.31, 10.68, 11.43], [3.82, 6.68, 13.36], [1.12, 6.98, 13.3], [2.62, 8.24, 13.41], [5.34, 5.43, 13.4], [1.44, 9.77, 13.49], [4.18, 9.38, 13.59], [5.41, 8.05, 15.29], [2.75, 5.56, 15.28], [5.27, 5.47, 15.42], [2.47, 8.17, 15.38], [1.21, 8.96, 18.35], [3.84, 9.97, 17.38], [0.22, 5.31, 17.42], [2.73, 8.29, 17.45], [4.26, 7.19, 17.26], [1.65, 6.46, 17.29], [5.2, 13.56, 7.81], [2.49, 11.06, 7.81], [5.37, 11.23, 7.37], [2.65, 13.39, 7.38], [1.13, 14.93, 9.28], [3.83, 15.16, 9.27], [5.28, 10.92, 9.48], [2.58, 13.7, 9.48], [4.04, 12.41, 9.62], [1.34, 12.21, 9.63], [2.58, 10.93, 11.53], [5.28, 13.68, 11.53], [2.62, 13.93, 11.42], [5.31, 16.15, 11.43], [3.84, 12.16, 13.2], [1.13, 12.46, 13.21], [2.62, 13.66, 13.41], [5.34, 10.94, 13.37], [1.41, 15.15, 13.59], [4.1, 14.93, 13.63], [5.31, 13.71, 15.31], [2.73, 10.93, 15.22], [5.29, 11.27, 15.34], [2.7, 13.34, 15.42], [1.11, 14.77, 17.17], [3.88, 15.29, 17.08], [0.08, 10.81, 17.14], [2.44, 13.52, 17.38], [4.07, 12.85, 18.25], [1.68, 11.57, 17.47], [4.02, 0.66, 31.07], [5.27, 15.02, 30.16], [2.75, 15.02, 30.16], [1.31, 0.66, 29.72], [1.31, 15.02, 28.09], [4.01, 15.01, 27.99], [1.32, 0.66, 26.58], [2.66, 15.02, 25.81], [5.37, 15.02, 25.81], [4.02, 0.66, 25.07], [4.02, 15.02, 23.55], [1.33, 15.01, 23.55], [4.04, 0.66, 22.04], [0.02, 15.02, 21.33], [2.67, 15.01, 21.27], [1.36, 0.66, 20.6], [1.31, 15.13, 18.97], [4.09, 14.77, 19.1], [4.02, 4.76, 31.07], [5.27, 2.71, 30.16], [2.75, 2.71, 30.16], [1.31, 4.76, 29.72], [1.31, 2.71, 28.09], [4.01, 2.71, 27.99], [1.32, 4.77, 26.58], [2.66, 2.72, 25.81], [5.37, 2.71, 25.81], [4.02, 4.76, 25.07], [4.03, 2.71, 23.58], [1.34, 2.72, 23.58], [4.02, 4.76, 22.07], [0.03, 2.72, 21.37], [2.67, 2.71, 21.33], [1.34, 4.79, 20.42], [1.34, 2.69, 19.11], [4.13, 2.85, 19.23], [4.02, 8.87, 31.07], [5.27, 6.82, 30.16], [2.75, 6.81, 30.16], [1.31, 8.87, 29.72], [1.31, 6.82, 28.09], [4.01, 6.81, 27.99], [1.32, 8.87, 26.58], [2.66, 6.82, 25.81], [5.37, 6.82, 25.81], [4.02, 8.87, 25.07], [4.02, 6.82, 23.56], [1.3, 6.81, 23.58], [3.98, 8.87, 22.05], [5.36, 6.8, 21.3], [2.62, 6.81, 21.36], [1.26, 8.85, 20.61], [1.36, 6.9, 19.03], [3.95, 6.54, 19.18], [4.02, 12.97, 31.07], [5.27, 10.92, 30.16], [2.75, 10.91, 30.16], [1.31, 12.97, 29.72], [1.31, 10.92, 28.09], [4.01, 10.91, 27.99], [1.32, 12.97, 26.58], [2.66, 10.92, 25.81], [5.37, 10.92, 25.81], [4.02, 12.97, 25.07], [4.0, 10.92, 23.57], [1.29, 10.94, 23.57], [4.01, 12.97, 22.04], [5.35, 10.91, 21.3], [2.59, 10.93, 21.35], [1.28, 13.0, 20.37], [1.29, 10.84, 19.11], [3.9, 11.02, 19.18]], "largest_force_eV_per_A": 0.05}, "notes_on_the_results": {"warnings": ["The joined cell has rearranged, moving an atom of O in LaCuO₃ by 1.4 Å, and another search could end elsewhere.", "The crystals have begun to react or mix, and the values include that. These atoms have lost at least half of their shortest bonds to their own crystal, and are bonded to the other: 2 O of LaCuO₃ (from Cu to Sn)."]}, "run_times": ["structure search with the learned potential PET-MAD and D3 (162 atoms): 371 s on 16 vCPUs (Intel Xeon).", "r²SCAN+rVV10 relaxation of a slab in our DFT code, 5 runs (72 to 162 atoms): 160 to 1,469 s each on 16 vCPUs (Intel Xeon).", "r²SCAN+rVV10 single point of a slab in our DFT code, 5 runs (72 to 162 atoms): 88 to 1,729 s each on 16 vCPUs (Intel Xeon)."]}